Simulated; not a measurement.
{"formula": "Zr2Se3S", "space_group": "Pmn2_1", "property": "phonon spectrum", "method": {"name": "harmonic phonons by finite displacements in r²SCAN+rVV10", "program": "The DFT code for the forces and phonopy 4.13 for the interpolation, with our own scripts for the force constants and sums", "known_error": "In our tests of r²SCAN on insulators without moments, the highest optical frequency at Γ, without any longitudinal shift, was typically 1.3% from the measured one (91 crystals) and the entropy at 298 K 1.2% (62), with nine in ten within about 6 and 4%, but one soft polar mode was 30% too low."}, "notes": ["The force constants are from frozen waves at 8 distinct wavevectors, on a superlattice that is at least 7 Å across.", "The LO–TO splitting is from Born charges and ε∞ found by perturbation theory with r²SCAN.", "The sums over the modes are given whether or not the crystal survives to each temperature, and leave out anharmonicity and thermal expansion.", "An instability between the calculated wavevectors could be missed, as could a weak one to a uniform strain.", "The Debye temperature is that of a Debye spectrum with the same mean frequency, and can lie far from the usual one, which rests on the sound waves.", "The dispersion's lines are in the reciprocal axes of the conventional cell, and run from Γ up to the wave that doubles the primitive cell. A point with * is interpolated, which is least sure for the lowest branches, and can make a real mode imaginary. At ζ = 0 the longitudinal modes have their shift for that direction. On a superlattice under 10 Å across, a low mode with * can be off by half or more, as one was in our test of HfVGe.", "Wavevectors q are in the reciprocal axes of the conventional cell."], "caution": "Some of these results are doubtful; see the notes after them.", "values": {"has_imaginary_modes": false, "highest_frequency_cm-1": 311, "optical_frequencies_at_gamma_cm-1": [20, 20, 47, 64, 64, 97, 97, 118, 118, 122, 122, 123, 123, 141, 143, 146, 148, 159, 159, 173, 177, 186, 186, 225, 225, 226, 226, 258, 261, 262, 267, 304, 311], "frequencies_at_zone_boundary_cm-1": {"q = (0, 0, 1/2)": [14, 14, 14, 14, 32, 32, 64, 64, 97, 97, 118, 118, 122, 122, 123, 123, 142, 142, 147, 147, 159, 159, 175, 175, 186, 186, 226, 226, 226, 226, 261, 261, 266, 266, 311, 311], "q = (0, 1/2, 0)": [39, 44, 47, 52, 66, 68, 71, 72, 108, 109, 110, 113, 124, 125, 128, 128, 145, 147, 164, 164, 174, 174, 202, 202, 214, 214, 221, 224, 226, 227, 242, 249, 293, 294, 298, 308], "q = (0, 1/2, 1/2)": [44, 44, 47, 47, 67, 67, 71, 71, 109, 109, 111, 111, 124, 124, 128, 128, 146, 146, 164, 164, 174, 174, 202, 202, 214, 214, 222, 222, 226, 226, 246, 246, 293, 293, 302, 302], "q = (1/2, 0, 1/2)": [59, 59, 61, 61, 113, 113, 119, 119, 136, 136, 145, 145, 149, 149, 151, 151, 157, 157, 173, 173, 175, 175, 192, 192, 205, 205, 209, 209, 238, 238, 260, 260, 280, 280, 291, 291], "q = (1/2, 0, 0)": [60, 60, 61, 61, 113, 113, 120, 120, 136, 136, 145, 145, 149, 149, 152, 152, 157, 157, 173, 173, 175, 175, 192, 192, 206, 206, 209, 209, 238, 238, 260, 260, 280, 280, 291, 291], "q = (1/2, 1/2, 0)": [63, 63, 64, 64, 96, 96, 97, 97, 122, 122, 128, 128, 137, 137, 146, 146, 149, 149, 168, 168, 171, 171, 180, 180, 182, 182, 219, 219, 247, 247, 261, 261, 276, 276, 300, 300], "q = (1/2, 1/2, 1/2)": [63, 63, 64, 64, 96, 96, 97, 97, 122, 122, 128, 128, 137, 137, 146, 146, 149, 149, 168, 168, 171, 171, 179, 179, 182, 182, 219, 219, 247, 247, 262, 262, 276, 276, 300, 300]}, "dispersion_cm-1": {"(ζ, 0, 0)": {"ζ = 0": [0, 0, 0, 20, 20, 47, 63, 64, 97, 97, 118, 121, 121, 122, 123, 141, 143, 146, 148, 159, 159, 173, 177, 186, 186, 193, 225, 225, 226, 258, 261, 262, 267, 286, 304, 311], "ζ = 1/4*": [51, 61, 61, 64, 67, 67, 115, 119, 131, 131, 135, 137, 140, 141, 146, 146, 151, 152, 163, 164, 176, 177, 184, 184, 211, 212, 212, 217, 234, 236, 257, 257, 273, 285, 294, 296], "ζ = 1/2": [60, 60, 61, 61, 113, 113, 120, 120, 136, 136, 145, 145, 149, 149, 152, 152, 157, 157, 173, 173, 175, 175, 192, 192, 206, 206, 209, 209, 238, 238, 260, 260, 280, 280, 291, 291]}, "(0, ζ, 0)": {"ζ = 0": [0, 0, 0, 20, 20, 47, 63, 64, 97, 97, 118, 118, 121, 123, 123, 141, 143, 146, 148, 156, 159, 173, 177, 185, 186, 221, 225, 226, 226, 226, 258, 262, 267, 300, 304, 311], "ζ = 1/4*": [22, 37, 42, 48, 54, 58, 64, 66, 89, 90, 121, 121, 125, 125, 133, 139, 146, 148, 157, 162, 175, 178, 188, 192, 194, 218, 222, 224, 226, 226, 249, 255, 280, 299, 302, 308], "ζ = 1/2": [39, 44, 47, 52, 66, 68, 71, 72, 108, 109, 110, 113, 124, 125, 128, 128, 145, 147, 164, 164, 174, 174, 202, 202, 214, 214, 221, 224, 226, 227, 242, 249, 293, 294, 298, 308]}, "(0, 0, ζ)": {"ζ = 0": [0, 0, 0, 20, 20, 47, 64, 64, 97, 97, 118, 118, 121, 122, 123, 123, 141, 143, 146, 148, 159, 159, 173, 177, 186, 186, 225, 226, 226, 226, 261, 261, 264, 267, 311, 311], "ζ = 1/4*": [8, 8, 17, 18, 19, 43, 64, 64, 97, 97, 118, 118, 122, 122, 123, 123, 142, 143, 146, 148, 159, 159, 174, 176, 186, 186, 225, 226, 226, 226, 261, 261, 265, 267, 311, 311], "ζ = 1/2": [14, 14, 14, 14, 32, 32, 64, 64, 97, 97, 118, 118, 122, 122, 123, 123, 142, 142, 147, 147, 159, 159, 175, 175, 186, 186, 226, 226, 226, 226, 261, 261, 266, 266, 311, 311]}}, "density_of_states": {"bin_width_cm-1": 20, "percent_of_modes": [0, 1, 6, 8, 4, 4, 15, 13, 10, 7, 8, 4, 7, 4, 6, 1]}, "mean_frequency_cm-1": 165, "mean_frequency_by_element_cm-1": {"Zr": 150, "Se": 149, "S": 246}, "debye_temperature_of_the_mean_frequency_K": 317, "widest_gap_cm-1": 0, "zero_point_energy_meV_per_atom": 30.8, "vibrational_free_energy_meV_per_atom": {"50 K": 30, "100 K": 26, "200 K": 6, "298 K": -24, "600 K": -160, "1000 K": -401}, "vibrational_entropy_J_per_K_mol_atoms": {"50 K": 3.8, "100 K": 11.8, "200 K": 25.2, "298 K": 34.3, "600 K": 51.1, "1000 K": 63.7}, "isochoric_heat_capacity_J_per_K_mol_atoms": {"50 K": 7.3, "100 K": 15.9, "200 K": 21.9, "298 K": 23.5, "600 K": 24.6, "1000 K": 24.8}, "isochoric_specific_heat_at_298_K_J_per_g_K": 0.312, "mean_on_site_force_constant_N_per_m": {"Zr": 153, "Se": 114, "S": 121}, "rms_displacement_along_one_axis_at_298_K_Å": {"Zr": 0.101, "Se": 0.093, "S": 0.093}, "rms_displacement_along_one_axis_at_0_K_Å": {"Zr": 0.042, "Se": 0.042, "S": 0.05}, "rms_displacement_by_axis_at_298_K_Å": {"Zr": {"a": 0.083, "b": 0.087, "c": 0.126}, "Se": {"a": 0.088, "b": 0.095, "c": 0.095}, "S": {"a": 0.086, "b": 0.093, "c": 0.099}}}, "structure": {"cell": {"a": 3.762, "b": 6.513, "c": 12.418}, "sites": [["Zr", "2a", 0, 0.0804, 0], ["Zr", "2a", 0, 0.4146, 0.4987], ["Se", "2a", 0, 0.4163, 0.1253], ["Se", "2a", 0, 0.7491, 0.8703], ["Se", "2a", 0, 0.75, 0.3713], ["S", "2a", 0, 0.0837, 0.6108]], "relaxed_in": "r²SCAN+rVV10", "starting_structure": "a calculated one from the Open Quantum Materials Database"}, "ground_state": {"method": "r²SCAN+rVV10", "program": "dft", "energy_above_hull_meV_per_atom": 7, "magnetic_order": "none"}, "notes_on_the_results": {"notes": ["The optical frequencies at Γ are without the shift of the longitudinal modes, which takes none above the highest.", "The zone's boundary is listed only where a wave doubles the cell. The softest mode there has 52% of its kinetic energy on Se and 41% on Zr, and moves the atoms mostly along b.", "The spectrum has no gap wider than 6 cm⁻¹.", "The displacements are rough, since they rest on long waves that slide layers, chains or molecules past one another.", "The remaining notes are on the crystal's structure and ground state.", "At its size, the gap in r²SCAN+rVV10 is typically 20 to 40% too narrow, by our tests, and can be under half the real one."]}, "run_times": {"this_property": ["r²SCAN+rVV10 single point, 97 runs: from 12 s (12 atoms, 192 k-points) to 2.8 min (24 atoms, 96 k-points) on 16 vCPUs, summing to 88 min.", "r²SCAN DFPT permittivity and Born charges with their ground state (12 atoms, 80 k-points, 336-point k-mesh for the density and further k-points of its own for the field's response): 3.0 min on 16 vCPUs (AMD EPYC).", "phonopy, phonon spectrum and thermal properties from given force constants (12 atoms): 4 s on 4 vCPUs (Intel Xeon).", "phonopy, phonon density of states from given force constants (12 atoms): 2 s on 4 vCPUs (Intel Xeon).", "phonopy, phonon dispersion from given force constants (12 atoms): 2 s on 4 vCPUs (Intel Xeon).", "Together these used 24 vCPU-hours."]}}